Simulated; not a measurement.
{"formula": "ScPO4", "space_group": "I4_1/amd", "property": "point defect", "of": {"defect": "N on O's site"}, "method": {"name": "HSE06 supercell at one k-point, with the atoms held where r²SCAN left them after a search in PBEsol, and corrected for its size", "program": "VASP 6.6.1, with our DFT code for the band gap and the permittivities, and pydefect 0.10.1 for the correction"}, "notes": ["Charges from +1 to −1 were calculated, in a supercell of 96 atoms whose images lie 11.0 Å apart. There, at one mean-value k-point, away from Γ, VASP relaxed ten defect structures with PBEsol, and then, with r²SCAN, the best at each charge that the defect held. A relaxation stops, often at its first step in the second functional, once it is predicted to gain under 4 meV more in the first or 8 meV in the second, and that gain is counted. One that runs out of steps may have up to 50 meV left. The size correction (after Kumagai and Oba) uses a static permittivity of 10.2 to 12.7 by axis.", "Each charge's spin was chosen at a k-point that splits degenerate levels, and in PBEsol unless another came close there, so a higher one may be the true one. Only the nearest neighbours are listed, so longer bonds may be left out.", "The remaining notes are on the crystal's structure and ground state.", "The gap in r²SCAN is typically 20 to 30% too narrow, by our tests."], "caution": "Some of these results are doubtful; see the notes after them.", "structure": {"origin_choice": 2, "cell": {"a": 6.591, "c": 5.793}, "sites": [["Sc", "4a", 0, 0.75, 0.125], ["P", "4b", 0, 0.25, 0.375], ["O", "16h", 0, 0.0698, 0.2065]], "relaxed_in": "r²SCAN", "starting_structure": "a measured one from the Crystallography Open Database"}, "values": {"host_band_gap_eV": 6.7, "stable_charges": [1, 0, -1], "transition_levels": [{"charges": "+1/0", "above_valence_band_eV": 1.32, "below_conduction_band_eV": 5.37}, {"charges": "0/-1", "above_valence_band_eV": 2.57, "below_conduction_band_eV": 4.13}]}, "ground_state": {"method": "r²SCAN", "program": "our DFT code", "energy_above_hull_meV_per_atom": 0, "magnetic_order": "none"}, "notes_on_the_results": {"notes": ["VASP then ran HSE06 on three of the defect's structures and on the perfect cell, with the atoms held. Those are the states that were stable in r²SCAN or might become so, and the hybrid hasn't tested any other charge. The valence-band top is the perfect cell's highest level, moved by r²SCAN's step from its k-point to the true top, and the gap of 6.7 eV is HSE06's by our DFT code.", "As the Fermi level rises through the gap, the defect's charge goes from +1 to 0, then −1. (+1/0) lies 1.32 eV above the valence-band top and 5.37 eV below the conduction-band bottom. (0/−1) lies 2.57 eV above the valence-band top and 4.13 eV below the conduction-band bottom.", "Counting from the valence-band top, the study from r²SCAN's energies, in the same gap, has (+1/0) at 1.37 eV; (0/−1) at 2.57 eV.", "At a charge of −1, it has 1 P at 1.55 Å and 2 Sc at 2.05 to 2.13 Å, where O had 1 P at 1.54 Å and 2 Sc at 2.16 to 2.26 Å. At a charge of 0, with one unpaired electron and 76% of the atoms' spin on one N, it has 1 P at 1.61 Å and 2 Sc at 2.17 to 2.25 Å, where O had 1 P at 1.54 Å and 2 Sc at 2.16 to 2.26 Å. At a charge of +1, with two unpaired electrons and 74% of the atoms' spin on one N, it has 1 P at 1.67 Å and 1 Sc at 2.26 Å, where O had 1 P at 1.54 Å and 2 Sc at 2.16 to 2.26 Å (of which 1 Sc is now 2.59 Å away).", "At a charge of 0, HSE06 leaves a force of 0.9 eV/Å, net of any in the perfect cell, on an atom, so that state might gain up to some tenths of an eV by relaxing.", "HSE06 often makes so wide a gap too narrow, by a few tenths of an eV or, in the widest, by over 2 eV, so levels may lie further from one edge or both than is given, and one just inside the true gap may be missed."], "on_the_method": {"known_error": "Only two deep acceptors' levels were checked, which were 0.06 and 0.13 eV deeper than measured."}}, "run_times": {"this_property": ["Our DFT code, r²SCAN single point (12 atoms, 72 k-points): 6 s on 4 vCPUs (Intel Xeon Platinum 8375C).", "Our DFT code, HSE06 single point with band energies (12 atoms, 45 k-points, bands at 3 k-points): 20 s on 16 vCPUs (AMD EPYC).", "Our DFT code, r²SCAN single point with band energies (12 atoms, 192 k-points, bands at 4 k-points): 6 s on 4 vCPUs (AMD EPYC).", "Our DFT code, r²SCAN DFPT Γ-point phonons, permittivity and Born charges with their ground state (12 atoms, 72 k-points, further k-points of its own for the field's response): 12 s on 16 vCPUs (Intel Xeon).", "pydefect, finite-size charge corrections, 11 runs: 2 to 4 s each on 4 vCPUs (AMD EPYC), summing to 33 s.", "Its runs, timed or not, include those on the perfect crystal, and the semilocal search for the defect's structures."]}}